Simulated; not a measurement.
{"formula": "Tl3Ba2USe6", "space_group": "C2/m", "property": "magnetic ordering temperature, exchange couplings and magnons", "method": {"name": "r²SCAN+rVV10 fit to collinear orders' energies, with a classical Monte Carlo", "program": "The DFT code and UppASD 6.0.2", "known_error": "Our tests had too few crystals with such spins to give its error."}, "notes": ["The couplings are from the energies of collinear orders, with the relaxed crystal held. 10 runs were made, in cells of up to 24 atoms. The k-meshes have 12 to 18 points.", "The Curie–Weiss temperature is much rougher than an ordering temperature, and can have the wrong sign where couplings compete.", "With the same couplings, quantum spins S would have mean-field and Curie–Weiss temperatures (S + 1)/S times as large as these classical ones.", "The remaining notes are on the crystal's structure and ground state.", "A partly filled 5f shell has several states in r²SCAN, and a calculation can end in one that is up to 0.1 eV per atom above the lowest, with another gap and another ranking of the magnetic orders.", "The ground state's moments on uranium are the spins alone, without the orbital moments that spin–orbit coupling brings. The real moments on uranium, and their order, may be quite different, or they may vanish.", "r²SCAN puts the filled 5f levels of uranium too high and the empty ones too low, so the real gap may be much wider than r²SCAN's.", "With spin–orbit coupling a gap in r²SCAN+rVV10 is usually too narrow, so it needn't be nearer the real one than the gap without.", "r²SCAN+rVV10 can choose the wrong magnetic order, or give one to a crystal that really has none."], "caution": "Some of these results are doubtful; see the notes after them.", "structure": {"cell": {"a": 7.886, "b": 13.531, "c": 7.809, "beta": 109.12}, "sites": [["Tl", "2a", 0, 0, 0], ["Tl", "4g", 0, 0.3336, 0], ["Ba", "4h", 0, 0.1659, 0.5], ["U", "2d", 0, 0.5, 0.5], ["Se", "4i", 0.2877, 0, 0.7278], ["Se", "8j", 0.2157, 0.3566, 0.7152]], "relaxed_in": "r²SCAN+rVV10", "starting_structure": "a calculated one from the Alexandria database"}, "values": {"neel_temperature_K": null}, "ground_state": {"method": "r²SCAN+rVV10", "program": "dft", "energy_above_hull_meV_per_atom": 0, "magnetic_order": "antiferromagnetic"}, "notes_on_the_results": {"notes": ["The fit is too poor for any of the figures below to be given as a value. Such a misfit comes from couplings of more than two spins, from orbitals that are filled differently in different orders, or from longer couplings than could be fitted.", "They are fitted to E = −Σ J e·e over pairs of unit vectors, so a positive J favours parallel spins. There are 4 couplings, out to 9.1 Å, which take in those of longer bonds. Of the couplings, 3 are too small to tell from none, and taken as none. The fit misses the energies by 0.97 meV per spin, where those energies span 4.8 meV per spin. The spins are U 1.0 μB, as their shares of the net moment when all are parallel. Spin–orbit coupling is left out, and the functional describes the f moments of U badly, so what follows may be far from the truth.", "The chief couplings in meV, each with the first atom's number of such neighbours and how their spins lie: U–U −1.63 (2 at 9.10 Å, opposed).", "All of one atom's couplings add up to: U +3.25 meV. In such a sum each counts as positive where it favours this order. In the model, parallel spins lie 3.3 meV per spin above this order, with the structure held.", "In the model this order is stable against every small turn, so no spiral, canting or other order lies lower.", "In a classical Monte Carlo (UppASD) it orders at 0.41 K, against 13 K in mean field. Its couplings of over a twentieth of the strongest join the spins only into chains. The Monte Carlo's figure then rests on what little holds the order together, and on the shape of the sample that was simulated, so it isn't given as a value. Whether and where the real crystal orders would also depend on quantum fluctuations and on the anisotropy, which is left out. The Curie–Weiss temperature is −13 K for these classical spins.", "Magnons, by UppASD's linear spin-wave theory without anisotropy: their band is 6.5 meV wide, and long waves travel at 8.9 km/s in the fastest direction. The long waves' speed in the slowest direction couldn't be settled. But the long waves depend too much on distant couplings for that to be given as a value.", "The remaining notes are on the crystal's structure and ground state.", "The ground state's band edges weren't searched for again with spin–orbit coupling, so its gap with that may be too wide."]}, "run_times": {"this_property": ["r²SCAN+rVV10 single point, 10 runs (24 atoms, spin-polarised): from 11 s (12 k-points) to 44 s (18 k-points) on 16 vCPUs, summing to 3.8 min.", "UppASD, classical Heisenberg Monte Carlo temperature scan with the model's ground state and spin waves (2 spins and 2 couplings per cell, supercells of some thousands of spins): 21 s on 16 vCPUs (AMD EPYC).", "Together these used 67 vCPU-minutes."]}}